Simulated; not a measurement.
{"formula": "CsSrFeF6", "space_group": "Imma", "property": "magnetocrystalline anisotropy and orbital moments", "method": {"name": "r²SCAN with spin–orbit coupling, in the projected form, by second variation, without the spins' canting", "program": "dft", "known_error": "On insulators with first-row d³ or high-spin d⁵ ions in our tests, it missed the measured anisotropy by up to 0.35 meV per magnetic atom. On eight of those in the DFT code, second variation missed by up to 0.13 meV, which was half of that crystal's measured value, and gave the wrong sign for one with a tiny anisotropy. r²SCAN has no unique form for spins that can tilt. On 60 random magnets with small cells, in the DFT code but with older PAW data and coarser k-meshes, the spin–orbit part in its multicollinear form, which we trust less, differed from the projected form's by a median of 21%, and had the other sign for 6."}, "notes": ["The anisotropy is for 0 K, and includes the dipolar energy. We haven't tested the orbital moments against measurements.", "An element's sites are numbered as they come in the structure.", "The remaining notes are on the crystal's structure and ground state.", "In our tests on five chlorides and bromides, the gap in r²SCAN with a U was up to 1.5 eV too narrow. We have tested no fluoride, whose gap may be several eV too narrow.", "r²SCAN+U can choose the wrong magnetic order, or give one to a crystal that really has none."], "caution": "Some of these results are doubtful; see the notes after them.", "structure": {"cell": {"a": 7.631, "b": 8.113, "c": 10.364}, "sites": [["Cs", "4e", 0, 0.25, 0.5992], ["Sr", "4a", 0, 0, 0], ["Fe", "4c", 0.25, 0.25, 0.25], ["F", "4e", 0, 0.25, 0.1993], ["F", "4e", 0, 0.25, 0.8857], ["F", "16j", 0.2256, 0.0828, 0.3796]], "relaxed_in": "r²SCAN+U (U = 2.5 eV on Fe)", "starting_structure": "a calculated one from the Alexandria database"}, "values": {"anisotropy_constant_MJ_per_m3": 0.0068, "anisotropy_energy_meV_per_magnetic_atom": 0.0068, "easy_axis": "b", "hard_axis": "a", "direction_is_clear_of_the_known_error": false, "orbital_moments_μB": {"spins along b": {"Fe": 0.011}, "spins along c": {"Fe": 0.011}}}, "ground_state": {"method": "r²SCAN+U", "program": "dft", "energy_above_hull_meV_per_atom": 29, "magnetic_order": "antiferromagnetic"}, "notes_on_the_results": {"notes": ["In the calculated order, spins are opposed in all of the Fe–Fe pairs at 3.82 Å. The real crystal's pattern can be another.", "Spin–orbit coupling is added to the collinear state by second variation. In r²SCAN the spin moments within atomic spheres are Fe ±4.00, F3 ±0.11 μB. This calculation leaves out the U, so its moments and gap differ from the ground state's. Without spin–orbit coupling, and on a rough k-mesh, the gap is about 2.4 eV.", "The easiest direction comes out as b. Spins along c cost 0.0068 meV per magnetic atom more, and along a, the hardest, 0.0695. The barrier between the first two is K = 0.0068 MJ/m³, to within about 0.0002 from the k-points and their smearing. K is less than semilocal functionals usually miss by in an insulator, so which direction is easier isn't settled.", "In meV per magnetic atom, the energy along c less that along b is made of +0.0039 from spin–orbit coupling in second variation and +0.0029 from the dipolar fields between the atoms (without a sample's shape). Half the change in each element's spin–orbit energy is Cs +0.0009, Sr −0.0002, Fe +0.0035, F −0.0001. That splits what two elements cause together equally between them, and would add up to the first part if second order were exact.", "Orbital moments are means over a site's atoms, projected on orthogonalised (Löwdin) atomic orbitals, in second variation, and positive where parallel to the atom's spin.", "The dipolar part is summed over the spin density of the run without spin–orbit coupling. It leaves out each atom's field on itself, taking an atom to be all the points that lie nearest to it. With touching spheres as the atoms, it would be +0.0041 meV per magnetic atom, in place of +0.0029.", "In its projected form, r²SCAN sees the spin density only along the direction that is being tested, so a tilt of the spins away from that direction has no exchange field. Symmetry lets the spins cant when they lie along some of these directions. The projected form leaves out the energy of that canting, which can exceed the whole anisotropy, and reverse its sign. Second variation in the multicollinear form, which includes canting but can also give an ion a false anisotropy, above all one of spin ½, would make the whole energy along c less that along b +0.0061 meV per magnetic atom, in place of +0.0068.", "By the DFT code's own check, second variation's spin–orbit part may be off even in sign, through terms of higher order in the coupling or too coarse a k-mesh.", "The finest k-mesh has 216 points, with a smearing of 0.05 eV. The directions are compared by their free energies at that smearing. The PAW data and the cutoff, of 627 eV, are the defaults of the DFT code."]}, "run_times": {"this_property": ["r²SCAN single point (18 atoms, 3×3×3 k-mesh, spin-polarised): 55 s on 4 vCPUs (Intel Xeon).", "NumPy and SciPy, dipolar sum over the spin density: 46 s on 4 vCPUs (Intel Xeon).", "r²SCAN single point with force-theorem magnetic anisotropy, continued from the converged state, 2 runs (18 atoms, 3×3×3 k-mesh, 6×6×6 k-mesh for the non-self-consistent bands, spin-polarised): 7.9 to 11 min each on 4 vCPUs (Intel Xeon).", "Together these used 82 vCPU-minutes."]}}